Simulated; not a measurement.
{"formula": "BaLaCuSe3", "space_group": "Pnma", "property": "Bader charges", "method": {"name": "r²SCAN+rVV10, with Bader's analysis of the density", "program": "our DFT code", "known_error": "In our tests on over 100 crystals, our DFT code's and VASP's mean charges of an element differed by 0.01 e in the median, and by about 0.3 e at most, in perchlorates, where our DFT code's match a calculation with all the electrons."}, "notes": ["Sites are numbered by element in the order of the structure's list, and are given only where an element's atoms differ by 0.05 e or more.", "A Bader charge is not an oxidation state: in a salt it's usually smaller, and in an alloy it also counts how the atoms share the space.", "Our own script averages the atoms' charges, and gives any maximum of the density on a bond between two like atoms of a non-metal or metalloid to those atoms.", "The remaining notes are on the crystal's structure and ground state.", "A crystal with this formula and space group has been made, but this one began from another, predicted structure, and needn't have the same arrangement of atoms.", "r²SCAN+rVV10 puts Cu's and Ag's filled d levels too high, so such a compound's gap is typically 0.6 to 1.1 eV too narrow, and can close."], "values": {"mean_charges_e": {"Ba": 1.42, "La": 1.84, "Cu": 0.31, "Se": -1.19}, "charges_of_unlike_sites_e": {"Se1": -1.22, "Se2": -1.14, "Se3": -1.22}, "mean_basin_volumes_Å3": {"Ba": 26.1, "La": 21.9, "Cu": 14.7, "Se": 31.6}}, "structure": {"cell": {"a": 11.772, "b": 4.385, "c": 12.194}, "sites": [["Ba", "4c", 0.1863, 0.25, 0.0046], ["La", "4c", 0.013, 0.25, 0.6828], ["Cu", "4c", 0.2559, 0.25, 0.2909], ["Se", "4c", 0.1108, 0.25, 0.4404], ["Se", "4c", 0.2758, 0.25, 0.7026], ["Se", "4c", 0.4517, 0.25, 0.3533]], "relaxed_in": "r²SCAN+rVV10", "starting_structure": "a calculated one from the Open Quantum Materials Database"}, "ground_state": {"method": "r²SCAN+rVV10", "program": "our DFT code", "energy_above_hull_meV_per_atom": 0, "magnetic_order": "none"}, "run_times": {"this_property": ["Our DFT code, r²SCAN+rVV10 single point with Bader charges (24 atoms, 84 k-points): 37 s on 16 vCPUs (Intel Xeon)."]}}